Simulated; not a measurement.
{"formula": "HoNi10Si2", "space_group": "P4/nmm", "property": "electric field gradients and quadrupole couplings", "method": {"name": "r²SCAN", "program": "our DFT code", "known_error": "In our tests on 74 crystals, none a known magnet or with a U, 83 quadrupole couplings lay typically 10% from the measured ones, but small ones can be far off, and in four salts with nearly degenerate d orbitals Fe's Mössbauer splittings were mostly 1.6 to 3 times too large."}, "notes": ["The gradients are for atoms at rest. Vzz is the tensor's principal value of largest size. A coupling is the size of eQVzz/h, for the isotope's tabulated quadrupole moment Q (Stone, IAEA, INDC(NDS)-0833, 2021). A site's number counts its element's sites in the structure's order.", "The gradients are those of the magnetic state, whose order, uneven filling of the orbitals or slight distortion can give a site a gradient or an asymmetry that the structure's symmetry forbids. Where it makes a site's atoms differ, the largest is given. An NQR line leaves out the hyperfine field of that order, which would split it.", "In our tests on five metals of lanthanides with 4f in the core, each relaxed in both codes, our DFT code's and VASP's gradients at atoms other than the lanthanide and Pt differed by up to a quarter, and small ones and their asymmetries by more.", "Any hyperfine field from the 4f moments of Ho is left out.", "The remaining notes are on the crystal's structure and ground state.", "Ho is calculated as trivalent, with its 4f electrons held in the core, so their moment and levels are left out. Its PAW file is pslibrary's, regenerated with an added f projector that was set by agreement with VASP."], "caution": "Some of these results are doubtful; see the notes after them.", "structure": {"origin_choice": 2, "cell": {"a": 8.085, "c": 4.625}, "sites": [["Ho", "2c", 0.25, 0.25, 0.2197], ["Ni", "4d", 0, 0, 0], ["Ni", "8i", 0.25, 0.0256, 0.7285], ["Ni", "8i", 0.25, 0.6034, 0.2381], ["Si", "4e", 0, 0, 0.5]], "relaxed_in": "r²SCAN", "starting_structure": "a measured one from the Crystallography Open Database"}, "values": {"sites": {"Ho": {"Vzz_1e21_V_per_m2": null}, "Ni1": {"Vzz_1e21_V_per_m2": 2.45, "asymmetry": 0.13, "Vzz_axis": "at 28° to its shortest bond (to Si)", "isotope": "61Ni", "quadrupole_coupling_size_MHz": 9.61, "highest_NQR_line_MHz": 4.82}, "Ni2": {"Vzz_1e21_V_per_m2": 0.89, "asymmetry": 0.59, "Vzz_axis": "at 84° to its shortest bond (to Si)", "isotope": "61Ni", "quadrupole_coupling_size_MHz": 3.49, "highest_NQR_line_MHz": 1.84}, "Ni3": {"Vzz_1e21_V_per_m2": -1.27, "asymmetry": 0.01, "Vzz_axis": "at 82° to its shortest bond (to Ni)", "isotope": "61Ni", "quadrupole_coupling_size_MHz": 4.99, "highest_NQR_line_MHz": 2.5}, "Si": {"Vzz_1e21_V_per_m2": -3.1, "asymmetry": 0.53}}}, "ground_state": {"method": "r²SCAN", "program": "our DFT code", "energy_above_hull_meV_per_atom": 11, "magnetic_order_without_4f_moments": "antiferromagnetic", "kind_of_order_is_decided_in_this_method": false}, "notes_on_the_results": {"notes": ["In 10²¹ V/m², Vzz comes out as −1.06 (asymmetry 0.00) at Ho. That isn't given as a value, since the 4f electrons are frozen as a round shell, which leaves out their own gradient.", "At Ni2, a coarser mesh of k-points changes the gradient by 7%.", "At Ni3, a coarser mesh of k-points changes the gradient by 9%.", "By Löwdin's projections, Ni1's d orbitals hold 8.88 electrons, and dxy + dx²−y² − (dxz + dyz)/2 − dz² is +0.02, with z along the axis of Vzz; Ni2's d orbitals hold 8.89 electrons, and dxy + dx²−y² − (dxz + dyz)/2 − dz² is −0.04, with z along the axis of Vzz; Ni3's d orbitals hold 8.87 electrons, and dxy + dx²−y² − (dxz + dyz)/2 − dz² is −0.03, with z along the axis of Vzz. These counts move charge from anions to cations, so they compare only between sites with like neighbours, and to about 0.03 electron. A positive imbalance makes Vzz more positive, but uneven p orbitals, which aren't counted, often outweigh it.", "The gradient at Ni1, Ni2 and Ni3 is less sure than the known error says. In our repeats of gradients over 0.3 × 10²¹ V/m² that passed our other checks, our DFT code's and VASP's sizes differed by over a quarter at 17 of 48 sites of Ni and 12 of 44 of Ir, against 4% of all others.", "At Si, a coarser mesh of k-points may change the gradient by up to a quarter, or by 0.04 × 10²¹ V/m² where it is small.", "The remaining notes are on the crystal's structure and ground state.", "The magnetic order is undecided, since the lowest states are too close to rank with confidence. Only some starts reach its moments, and DFT often gives such a metal moments that the real one lacks, so this one's may not be real. In the real crystal, ordered 4f spins can induce such weak moments, and set their order."]}, "run_times": {"this_property": ["Our DFT code, r²SCAN single point with electric field gradients, 2 runs (26 atoms, spin-polarised): 3.8 min (225 k-points) and 6.9 min (350 k-points) on 16 vCPUs (Intel Xeon).", "Our DFT code, r²SCAN single point (26 atoms, 300 k-points, spin-polarised): 4.3 min on 16 vCPUs (Intel Xeon).", "Together these used 4.0 vCPU-hours."]}}